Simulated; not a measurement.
{"formula": "MgPd2Ga2", "space_group": "P4/mbm", "property": "orbital make-up of the electronic states", "method": {"name": "r²SCAN, with Löwdin's projections of the states", "program": "our DFT code", "known_error": "In our tests on 61 crystals, our DFT code and VASP agreed within 0.05 eV on a centre and 1 point on a share nine times in ten, but another choice of orbitals often changes a share by 10 to 60% of itself, and typically moves a centre by 0.1 eV, or by 0.3 for an early metal's d and 0.7 for a metal's p."}, "notes": ["Our DFT code projects the states on free atoms' orbitals, made orthogonal by Löwdin's method, and our own script averages over energy, so counts and shares are approximate.", "A shell's centre is the mean energy of the middle 80% of its filled states, over all its element's atoms, and its marks are the means around their 10% and 90% points. Its count includes its share of the bonds, so a formally empty shell has one too.", "Energies are from the Fermi level, and states are counted down to −12 eV, or −17 for Ga 4s and Ga 4p. A shell may have gaps between its marks, so its centre is a mean and needn't be a level. Weight in a distant band can pull a mark far out, and the centre too.", "Densities of states are of both spins, and are converged to about 5%, except beside narrow peaks and in dips. Those at the Fermi level are averaged over about 0.1 eV, so beside a steep edge they take in its tail.", "The rest of the states lies in shells that aren't named, such as most elements' outer s, or in no orbital, as between the atoms. Most metals' empty p shells aren't projected on, so their neighbours' counts and shares take in part of that weight."], "caution": "The crystal's structure or ground state is in some doubt; see the notes after the results.", "structure": {"cell": {"a": 7.227, "c": 2.998}, "sites": [["Mg", "2a", 0, 0, 0], ["Pd", "4h", 0.1707, 0.6707, 0.5], ["Ga", "4g", 0.3715, 0.8715, 0]], "relaxed_in": "r²SCAN", "starting_structure": "a calculated one from the Alexandria database"}, "values": {"filled_shells": {"Pd 4d": {"electrons_per_atom": 9.3, "centre_eV": -3.85, "lower_mark_eV": -5.5, "upper_mark_eV": -2.3}, "Ga 4s": {"electrons_per_atom": 1.1, "centre_eV": -7.67, "lower_mark_eV": -10.1, "upper_mark_eV": -2.7}, "Ga 4p": {"electrons_per_atom": 2.5, "centre_eV": -3.94, "lower_mark_eV": -7.9, "upper_mark_eV": -0.8}}, "states_at_the_fermi_level_per_eV_per_atom": 0.23, "mean_states_per_eV_per_atom_in_ranges_from_the_fermi_level": {"−1.5 to 0 eV": 0.32, "−0.3 to 0 eV": 0.23, "0 to 0.3 eV": 0.24, "0 to 1.5 eV": 0.25}, "shares_at_the_fermi_level_percent": {"Ga 4p": 48, "Pd 4d": 25, "Ga 4s": 12, "the rest": 15}, "states_at_the_fermi_level_per_eV_per_atom_of_its_element": {"Pd 4d": 0.15, "Ga 4s": 0.069, "Ga 4p": 0.28}}, "ground_state": {"method": "r²SCAN", "program": "our DFT code", "energy_above_hull_meV_per_atom": 45, "magnetic_order": "none"}, "notes_on_the_results": {"notes": ["Within 1.5 eV of the Fermi level the density of states, per eV and atom and averaged over about 0.1 eV, is highest (0.51) at −0.85 eV. Within 1.5 eV of the Fermi level it is lowest (0.19) at +0.55 eV.", "The remaining notes are on the crystal's structure and ground state.", "Another structure of this formula, one from Alexandria in space group C2/c, lies 16 meV per atom below the crystal."]}, "run_times": {"this_property": ["Our DFT code, r²SCAN single point with density of states (10 atoms, 300 k-points, 1,782-point k-mesh for the density of states): 25 s on 16 vCPUs (Intel Xeon)."]}}